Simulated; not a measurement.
{"formula": "C14H10ClN3S", "space_group": "P-1", "property": "spin–orbit splittings at the band edges", "method": {"name": "r²SCAN with spin–orbit coupling", "program": "dft", "known_error": "In our tests on 11 semiconductors with no atom heavier than tellurium, r²SCAN's split-off energies were typically 5% under the measured ones (in Carrier and Wei, arXiv:cond-mat/0403409), while its gaps are usually too narrow, and its spin splittings have had only one test against measurement (Sakano et al., arXiv:1205.3005)."}, "notes": ["The bands, and so the gap, were made self-consistent with spin–orbit coupling, with no atom moved.", "The crystal has an inversion, which with time reversal keeps every level twofold, so no band's spins are split.", "Coordinates of k are in the reciprocal axes of the conventional cell.", "The remaining notes are on the crystal's structure and ground state.", "In a crystal of molecules, the gap in r²SCAN+rVV10 was typically 35 to 45% narrower than by G₀W₀ in our tests."], "structure": {"cell": {"a": 6.854, "b": 9.494, "c": 10.653, "alpha": 96.24, "beta": 107.21, "gamma": 94.42}, "sites": [["C", "2i", 0.0354, 0.2441, 0.4845], ["C", "2i", 0.0219, 0.1151, 0.8539], ["C", "2i", 0.0412, 0.6361, 0.3253], ["C", "2i", 0.0737, 0.1381, 0.1743], ["C", "2i", 0.0771, 0.9776, 0.8544], ["C", "2i", 0.0921, 0.7409, 0.4365], ["C", "2i", 0.1378, 0.4581, 0.7004], ["C", "2i", 0.1662, 0.6171, 0.2361], ["C", "2i", 0.1843, 0.8648, 0.1756], ["C", "2i", 0.2129, 0.3381, 0.5124], ["C", "2i", 0.2627, 0.4465, 0.6193], ["C", "2i", 0.2801, 0.1163, 0.2048], ["C", "2i", 0.3372, 0.9791, 0.2054], ["C", "2i", 0.3385, 0.6582, 0.0937], ["H", "2i", 0.0074, 0.8386, 0.6003], ["H", "2i", 0.0314, 0.2457, 0.1729], ["H", "2i", 0.1393, 0.2056, 0.8789], ["H", "2i", 0.1781, 0.5407, 0.7855], ["H", "2i", 0.2381, 0.9611, 0.8814], ["H", "2i", 0.3095, 0.3271, 0.4485], ["H", "2i", 0.3976, 0.2067, 0.2286], ["H", "2i", 0.3996, 0.5214, 0.6402], ["H", "2i", 0.3905, 0.4408, 0.0726], ["H", "2i", 0.4971, 0.9604, 0.23], ["N", "2i", 0.218, 0.4933, 0.1988], ["N", "2i", 0.2364, 0.7221, 0.1743], ["N", "2i", 0.3211, 0.5204, 0.1114], ["S", "2i", 0.4523, 0.7338, 0.9943], ["Cl", "2i", 0.3252, 0.8486, 0.4859]], "relaxed_in": "r²SCAN+rVV10", "starting_structure": "a measured one from the Crystallography Open Database"}, "values": {"r²SCAN_gap_without_the_coupling_eV": 3.28, "r²SCAN_gap_with_the_coupling_eV": 3.28, "valence_top_at": "zone-boundary point k = (0.5, 0, −0.5)", "conduction_bottom_at": "zone-boundary point k = (0.5, 0, −0.5)", "valence_spin_splitting_meV": 0, "valence_spin_splitting_coefficient_α_eV_Å": 0, "conduction_spin_splitting_meV": 0, "conduction_spin_splitting_coefficient_α_eV_Å": 0}, "ground_state": {"method": "r²SCAN+rVV10", "program": "dft", "energy_above_hull_meV_per_atom": 279, "magnetic_order": "none"}, "notes_on_the_results": {"notes": ["Without the coupling, neither edge is a threefold level that lies clear of the other bands, so no split-off energy is given.", "The remaining notes are on the crystal's structure and ground state.", "Its volume ends 7% smaller than in the measured structure from which it began. The calculation leaves out thermal and zero-point expansion."]}, "run_times": {"this_property": ["r²SCAN single point, 2 runs (58 atoms): 7 s (16 k-points) and 23 s (72 k-points) on 16 vCPUs (AMD EPYC).", "r²SCAN single point with band energies, 2 runs (58 atoms, 16 k-points): 17 s (bands at 33 k-points) and 23 s (bands at 77 k-points) on 16 vCPUs (AMD EPYC).", "r²SCAN+SOC single point with band energies (58 atoms, 16 k-points, with a search for the band edges over many further k-points): 29 s on 16 vCPUs (AMD EPYC).", "Together these used 26 vCPU-minutes."]}}